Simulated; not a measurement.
{"formula": "P2S3", "space_group": "Pmn2_1", "property": "Bader charges", "method": {"name": "r²SCAN+rVV10, with Bader's analysis of the density", "program": "our DFT code", "known_error": "In our tests on over 100 crystals, our DFT code's and VASP's mean charges of an element differed by 0.01 e in the median, and by about 0.3 e at most, in perchlorates, where our DFT code's match a calculation with all the electrons."}, "notes": ["A Bader charge is not an oxidation state: in a salt it's usually smaller, and in an alloy it also counts how the atoms share the space.", "Our own script averages the atoms' charges, and gives any maximum of the density on a bond between two like atoms of a non-metal or metalloid to those atoms.", "The remaining notes are on the crystal's structure and ground state.", "The gap in r²SCAN+rVV10 is typically 20 to 30% too narrow, by our tests."], "values": {"mean_charges_e": {"P": 0.88, "S": -0.59}, "mean_basin_volumes_Å3": {"P": 18.9, "S": 27.5}}, "structure": {"cell": {"a": 10.699, "b": 5.223, "c": 4.431}, "sites": [["P", "4b", 0.1432, 0.111, 0], ["S", "2a", 0, 0.9267, 0.2609], ["S", "4b", 0.2206, 0.7659, 0.8168]], "relaxed_in": "r²SCAN+rVV10", "starting_structure": "a calculated one from the Alexandria database"}, "ground_state": {"method": "r²SCAN+rVV10", "program": "our DFT code", "energy_above_hull_meV_per_atom": 43, "magnetic_order": "none"}, "notes_on_the_results": {"notes": ["The basins leave out 3% of the cell, where the density is under 0.001 electrons per bohr³.", "The remaining notes are on the crystal's structure and ground state.", "Another structure of this formula, one from the Materials Project in space group P2_1/c, made of separate P₄S₆ molecules, lies 33 meV per atom below the crystal."]}, "run_times": {"this_property": ["Our DFT code, r²SCAN+rVV10 single point with Bader charges (10 atoms, 168 k-points): 29 s on 4 vCPUs (AMD EPYC)."]}}